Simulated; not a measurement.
{"series": "dissociative adsorption, as the face changes (reaction: BH₃(g) → BH₂* + H*; crystal: 4H-SiC; cover of the other sites: H; site: an atom of a step's edge and a top atom bonded to it)", "what_changes": "the face", "about": "These values are gathered from the members' own records, and the series may have further members that aren't given here. A pair of members is compared in the methods that have both. The methods disagree on it if two put it in opposite orders, each by more than any stated margin, and it's otherwise too close to tell if one is within that margin. Signs are counted likewise. A percentage is null where the mean size is within the margin. Agreement between methods doesn't show that they're right.", "quantities": [{"quantity": "the adsorption energy, in eV", "methods_and_checks": ["Plane-wave PAW DFT on slabs in the DFT code, with no zero-point terms. A learned potential proposed the structures, r²SCAN+rVV10 converged them, and any other method is a single point on those. This sort of step missed our check against measurements. Against 3 measured activation energies of hydrides' and HCl's sticking on Si(001) and Ge(001), with zero-point terms added and the lowest of our mechanisms for each, r²SCAN+rVV10 was off by 0.33 eV on average (98% of their mean size), and too low in each. On the same structures the error was 0.26 eV (77%) in HSE06-D3(BJ), 0.21 eV (62%) in rev-vdW-DF2, 0.19 eV (57%) in RPBE. An apparent activation energy of sticking is only a rough measure of the saddle's energy from the gas. RPBE has no dispersion term, so can put a state that dispersion binds, as it does a large adsorbed molecule, far too high. The methods' agreement is therefore also counted without it."], "members": [{"member": "(000-1) with bilayer steps, at an atom of a step's edge and a top atom bonded to it (bare Si and bare C)", "r²SCAN+rVV10": -2.09, "HSE06-D3(BJ)": -2.18, "rev-vdW-DF2": -2.05, "RPBE": -1.62, "ωB97M-V": -2.03}, {"member": "(0001) with bilayer steps, at an atom of a step's edge and a top atom bonded to it (bare C and bare Si)", "note": "Its own record lists a doubt.", "r²SCAN+rVV10": -1.18, "HSE06-D3(BJ)": -1.22, "rev-vdW-DF2": -1.1, "RPBE": -0.77, "ωB97M-V": -1.0}], "agreement": {"margin": 0.03, "all methods but RPBE": {"on_each_member's_sign": {"agree": 2, "disagree": 0}, "on_each_pair's_order": {"agree": 1, "disagree": 0}}, "all methods": {"on_each_member's_sign": {"agree": 2, "disagree": 0}, "on_each_pair's_order": {"agree": 1, "disagree": 0}}, "HSE06-D3(BJ) against r²SCAN+rVV10": {"on_each_member's_sign": {"agree": 2, "disagree": 0}, "on_each_pair's_order": {"agree": 1, "disagree": 0}, "mean_difference": -0.065, "mean_absolute_difference_as_percent_of_the_mean_size": 4.0, "mean_absolute_difference_in_changes_between_members_as_percent_of_their_mean_size": 5.5}, "rev-vdW-DF2 against r²SCAN+rVV10": {"on_each_member's_sign": {"agree": 2, "disagree": 0}, "on_each_pair's_order": {"agree": 1, "disagree": 0}, "mean_difference": 0.06, "mean_absolute_difference_as_percent_of_the_mean_size": 3.7, "mean_absolute_difference_in_changes_between_members_as_percent_of_their_mean_size": 4.4}, "ωB97M-V against r²SCAN+rVV10": {"on_each_member's_sign": {"agree": 2, "disagree": 0}, "on_each_pair's_order": {"agree": 1, "disagree": 0}, "mean_difference": 0.12, "mean_absolute_difference_as_percent_of_the_mean_size": 7.3, "mean_absolute_difference_in_changes_between_members_as_percent_of_their_mean_size": 13.2}, "RPBE against r²SCAN+rVV10": {"on_each_member's_sign": {"agree": 2, "disagree": 0}, "on_each_pair's_order": {"agree": 1, "disagree": 0}, "mean_difference": 0.44, "mean_absolute_difference_as_percent_of_the_mean_size": 26.9, "mean_absolute_difference_in_changes_between_members_as_percent_of_their_mean_size": 6.6}}}, {"quantity": "the reaction energy, in eV", "methods_and_checks": ["Plane-wave PAW DFT on slabs in the DFT code, with no zero-point terms. A learned potential proposed the structures, r²SCAN+rVV10 converged them, and any other method is a single point on those. This sort of step missed our check against measurements. Against 3 measured activation energies of hydrides' and HCl's sticking on Si(001) and Ge(001), with zero-point terms added and the lowest of our mechanisms for each, r²SCAN+rVV10 was off by 0.33 eV on average (98% of their mean size), and too low in each. On the same structures the error was 0.26 eV (77%) in HSE06-D3(BJ), 0.21 eV (62%) in rev-vdW-DF2, 0.19 eV (57%) in RPBE. An apparent activation energy of sticking is only a rough measure of the saddle's energy from the gas. RPBE has no dispersion term, so can put a state that dispersion binds, as it does a large adsorbed molecule, far too high. The methods' agreement is therefore also counted without it."], "members": [{"member": "(000-1) with bilayer steps, at an atom of a step's edge and a top atom bonded to it (bare Si and bare C)", "r²SCAN+rVV10": -3.35, "HSE06-D3(BJ)": -3.44, "rev-vdW-DF2": -3.23, "RPBE": -2.72, "ωB97M-V": -3.42}, {"member": "(0001) with bilayer steps, at an atom of a step's edge and a top atom bonded to it (bare C and bare Si)", "note": "Its own record lists a doubt.", "r²SCAN+rVV10": -3.23, "HSE06-D3(BJ)": -3.33, "rev-vdW-DF2": -3.09, "RPBE": -2.51, "ωB97M-V": -3.28}], "agreement": {"margin": 0.03, "all methods but RPBE": {"on_each_member's_sign": {"agree": 2, "disagree": 0}, "on_each_pair's_order": {"agree": 1, "disagree": 0}}, "all methods": {"on_each_member's_sign": {"agree": 2, "disagree": 0}, "on_each_pair's_order": {"agree": 1, "disagree": 0}}, "HSE06-D3(BJ) against r²SCAN+rVV10": {"on_each_member's_sign": {"agree": 2, "disagree": 0}, "on_each_pair's_order": {"agree": 1, "disagree": 0}, "mean_difference": -0.095, "mean_absolute_difference_as_percent_of_the_mean_size": 2.9, "mean_absolute_difference_in_changes_between_members_as_percent_of_their_mean_size": 8.3}, "rev-vdW-DF2 against r²SCAN+rVV10": {"on_each_member's_sign": {"agree": 2, "disagree": 0}, "on_each_pair's_order": {"agree": 1, "disagree": 0}, "mean_difference": 0.13, "mean_absolute_difference_as_percent_of_the_mean_size": 4.0, "mean_absolute_difference_in_changes_between_members_as_percent_of_their_mean_size": 16.7}, "ωB97M-V against r²SCAN+rVV10": {"on_each_member's_sign": {"agree": 2, "disagree": 0}, "on_each_pair's_order": {"agree": 1, "disagree": 0}, "mean_difference": -0.06, "mean_absolute_difference_as_percent_of_the_mean_size": 1.8, "mean_absolute_difference_in_changes_between_members_as_percent_of_their_mean_size": 16.7}, "RPBE against r²SCAN+rVV10": {"on_each_member's_sign": {"agree": 2, "disagree": 0}, "on_each_pair's_order": {"agree": 1, "disagree": 0}, "mean_difference": 0.675, "mean_absolute_difference_as_percent_of_the_mean_size": 20.5, "mean_absolute_difference_in_changes_between_members_as_percent_of_their_mean_size": 75.0}}}]}